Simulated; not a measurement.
{"formula": "Tl2HgSnCl4", "space_group": "C2/m", "property": "spin–orbit splittings at the band edges", "method": {"name": "r²SCAN with spin–orbit coupling", "program": "dft", "known_error": "In our tests on 11 semiconductors with no atom heavier than tellurium, r²SCAN's split-off energies were typically 5% under the measured ones (in Carrier and Wei, arXiv:cond-mat/0403409), while its gaps are usually too narrow, and its spin splittings have had only one test against measurement (Sakano et al., arXiv:1205.3005)."}, "notes": ["The bands, and so the gap, were made self-consistent with spin–orbit coupling, with no atom moved.", "The crystal has an inversion, which with time reversal keeps every level twofold, so no band's spins are split.", "Coordinates of k are in the reciprocal axes of the conventional cell.", "The remaining notes are on the crystal's structure and ground state.", "Without spin–orbit coupling, the gap in r²SCAN+rVV10 of a halide of Tl or Pb is typically about 10% too narrow.", "With spin–orbit coupling a gap in r²SCAN+rVV10 is usually too narrow, so it needn't be nearer the real one than the gap without."], "structure": {"cell": {"a": 12.806, "b": 4.343, "c": 8.909, "beta": 110.51}, "sites": [["Tl", "4i", 0.3072, 0, 0.7966], ["Hg", "2a", 0, 0, 0], ["Sn", "2d", 0, 0.5, 0.5], ["Cl", "4i", 0.1252, 0, 0.4369], ["Cl", "4i", 0.3544, 0, 0.18]], "relaxed_in": "r²SCAN+rVV10", "starting_structure": "a calculated one from the Alexandria database"}, "values": {"r²SCAN_gap_without_the_coupling_eV": 1.91, "r²SCAN_gap_with_the_coupling_eV": 1.75, "valence_top_at": "Γ", "conduction_bottom_at": "zone-boundary point k = (0.5, 0.5, −0.5)", "valence_spin_splitting_meV": 0, "valence_spin_splitting_coefficient_α_eV_Å": 0, "conduction_spin_splitting_meV": 0, "conduction_spin_splitting_coefficient_α_eV_Å": 0}, "ground_state": {"method": "r²SCAN+rVV10", "program": "dft", "energy_above_hull_meV_per_atom": 57, "magnetic_order": "none"}, "notes_on_the_results": {"notes": ["Without the coupling, neither edge is a threefold level that lies clear of the other bands, so no split-off energy is given."]}, "run_times": {"this_property": ["r²SCAN single point, 2 runs (8 atoms): 8 s (36 k-points) and 13 s (200 k-points) on 4 vCPUs (Intel Xeon).", "r²SCAN single point with band energies, 3 runs (8 atoms, 36 k-points): from 7 s (bands at 15 k-points) to 11 s (bands at 88 k-points) on 4 vCPUs (Intel Xeon), summing to 26 s.", "r²SCAN+SOC single point with band energies (8 atoms, 36 k-points, with a search for the band edges over many further k-points): 6 s on 16 vCPUs (AMD EPYC).", "Together these used 4.7 vCPU-minutes."]}}